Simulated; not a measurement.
{"material": "amorphous Mg₂Y₂O₅ on GaN", "family": "amorphous insulators on GaN and silicon carbide", "design": {"channel": "GaN", "host": "Y", "guest": "Mg", "share": 0.5, "nitrogen": 0}, "what": "one cell of amorphous Mg₂Y₂O₅", "formula": "Mg24Y24O60", "method": "Quenched from the melt with the learned potential PET-MAD, which also gave the vibrations, and relaxed with its cell in r²SCAN (our DFT code). The gap with vibrations is from one snapshot, so its difference from the gap at rest is noisy. A gap is at Γ. It passes over one filled level for every 20 anions, and up to as many empty ones that are spread over fewer than ten atoms. The optical permittivity is from r²SCAN in VASP.", "check_against_measurements": {"summary": "Barriers for holes were compared with 18 photoemission values from three groups, mostly of simple oxides on GaN. A change of insulator within one group's values was 0.63 eV off, against 1.03 eV for predicting no change, but among the metal oxides alone it was hardly better than predicting no change. Barriers for electrons failed the same check (1.6 eV off, no better than no change), and oxynitrides, the interface's own dipole and the other properties are unchecked.", "properties": {"barrier for holes": {"bar": "missed, with an error in a change of 0.63 eV, where 0.5 was allowed and predicting no change gives 1.03", "least_change_taken_as_resolved": "0.65 eV"}}, "failed": {"barrier for electrons": "an error in a change of 1.63 eV, against a bar of 0.50 and 1.60 for predicting no change"}}, "known_limit": "Against 12 measured cases on GaN and SiC, ten of this method's conduction edges were within about 0.8 eV, as often high as low. MgO's was about 3 eV too low, and that of an oxide of Al and Ti 1.5 eV too high. So a change in the barrier for electrons between insulators was no better than predicting none.", "caveats": ["By our own rule, a cell is partly crystallised if its cations' strongest Bragg peak is over half a perfect crystal's. Glassy ones have 0.15 to 0.4 of it, and some lie between.", "The hybrid's gaps of these glasses can miss those of real films by about 2 eV either way. Silica's is 9.9 eV against a measured 8.9 (Afanas'ev and Stesmans, 2000), and MgO's barriers on GaN are 2.3 eV for holes and 0.1 for electrons, against a measured 1.2 and 2.8 (Supardan and colleagues, 2019)."], "quench_ps": 13.8, "partly_crystallised": false, "density_g_cm3": 4.229, "optical_permittivity_zz": 3.458, "gap_ev": {"r2scan": 3.824, "hse06": 4.777, "dielectric_dependent_pbe0": 5.862, "dielectric_dependent_pbe0_with_vibrations": 5.763}, "cations": {"Mg": {"anions_around": 4.542, "median_bond_angstrom": 2.012}, "Y": {"anions_around": 6.333, "median_bond_angstrom": 2.283}}, "largest_force_left_ev_angstrom": 0.023, "structure_from_learned_potential": {"lattice_angstrom": [[11.311, 0.0, 0.0], [0.0, 11.311, 0.0], [0.0, 0.0, 11.311]], "sites_fractional": [["O", 0.8601, 0.959, 0.9153], ["O", 0.9174, 0.4809, 0.7418], ["O", 0.4751, 0.7402, 0.6127], ["Y", 0.948, 0.0144, 0.0781], ["O", 0.9163, 0.434, 0.0827], ["O", 0.5161, 0.3509, 0.6599], ["Y", 0.0192, 0.3141, 0.7691], ["Y", 0.7268, 0.8162, 0.9953], ["Mg", 0.2783, 0.7095, 0.361], ["O", 0.3218, 0.4054, 0.0733], ["Mg", 0.0726, 0.5481, 0.334], ["O", 0.6767, 0.5047, 0.7949], ["O", 0.0016, 0.1218, 0.7224], ["Y", 0.2395, 0.8002, 0.002], ["Y", 0.1806, 0.0599, 0.7125], ["O", 0.4073, 0.2058, 0.1685], ["Mg", 0.0131, 0.3018, 0.1563], ["Y", 0.5867, 0.3441, 0.4734], ["O", 0.9731, 0.7652, 0.6469], ["O", 0.6664, 0.378, 0.0478], ["Mg", 0.0765, 0.8284, 0.5174], ["Mg", 0.8158, 0.3052, 0.0133], ["Mg", 0.5617, 0.6743, 0.1924], ["Y", 0.7326, 0.4881, 0.1992], ["O", 0.7281, 0.6817, 0.6079], ["O", 0.2136, 0.9258, 0.5659], ["Mg", 0.8269, 0.8163, 0.5598], ["O", 0.5712, 0.5367, 0.4878], ["O", 0.6354, 0.097, 0.2174], ["O", 0.2366, 0.8226, 0.232], ["Mg", 0.4437, 0.5332, 0.3593], ["O", 0.1769, 0.9005, 0.8222], ["O", 0.3104, 0.1068, 0.8453], ["O", 0.9875, 0.6639, 0.2249], ["Y", 0.0444, 0.5774, 0.6263], ["O", 0.322, 0.534, 0.6752], ["Mg", 0.4954, 0.352, 0.0897], ["O", 0.5261, 0.4928, 0.2105], ["O", 0.45, 0.9869, 0.6766], ["Mg", 0.6257, 0.5179, 0.9525], ["O", 0.768, 0.376, 0.5541], ["O", 0.5643, 0.9692, 0.8922], ["O", 0.4615, 0.5414, 0.8932], ["Y", 0.2423, 0.0417, 0.222], ["Mg", 0.4887, 0.137, 0.3016], ["Mg", 0.9239, 0.992, 0.3439], ["Mg", 0.6651, 0.9319, 0.2691], ["O", 0.1522, 0.1994, 0.1223], ["O", 0.6766, 0.8892, 0.4417], ["O", 0.3475, 0.9678, 0.0541], ["Y", 0.2865, 0.2343, 0.9847], ["O", 0.0897, 0.3712, 0.5874], ["Mg", 0.3843, 0.9539, 0.8597], ["Y", 0.5209, 0.5573, 0.6875], ["O", 0.8505, 0.1327, 0.4087], ["O", 0.0488, 0.8336, 0.036], ["Y", 0.2694, 0.5191, 0.8702], ["Y", 0.292, 0.3628, 0.5825], ["O", 0.0658, 0.3704, 0.3049], ["O", 0.3704, 0.7822, 0.8489], ["Y", 0.3682, 0.0375, 0.4991], ["Y", 0.7338, 0.3414, 0.7352], ["Mg", 0.8319, 0.0782, 0.7828], ["Mg", 0.5832, 0.7241, 0.463], ["O", 0.4154, 0.9811, 0.3131], ["O", 0.9383, 0.5339, 0.455], ["O", 0.5443, 0.1503, 0.464], ["O", 0.1717, 0.685, 0.4978], ["O", 0.1429, 0.6535, 0.7852], ["Y", 0.2847, 0.7554, 0.675], ["O", 0.7488, 0.348, 0.3276], ["Mg", 0.7598, 0.5547, 0.4868], ["Y", 0.5246, 0.0625, 0.0543], ["O", 0.8802, 0.1898, 0.1296], ["O", 0.5843, 0.8573, 0.1379], ["Y", 0.9325, 0.3374, 0.4511], ["O", 0.314, 0.1816, 0.6241], ["O", 0.8769, 0.698, 0.9064], ["O", 0.3923, 0.3752, 0.417], ["Y", 0.9962, 0.8295, 0.8273], ["Y", 0.5962, 0.8628, 0.7168], ["O", 0.6798, 0.156, 0.7023], ["O", 0.6332, 0.7328, 0.8509], ["Mg", 0.4867, 0.7051, 0.9407], ["O", 0.454, 0.712, 0.3367], ["Y", 0.7086, 0.0653, 0.5292], ["O", 0.7169, 0.6463, 0.3284], ["O", 0.2655, 0.1598, 0.3715], ["O", 0.8534, 0.249, 0.8594], ["O", 0.7751, 0.9432, 0.6676], ["O", 0.9376, 0.8428, 0.4206], ["Mg", 0.0689, 0.8175, 0.2128], ["Mg", 0.852, 0.7473, 0.301], ["Y", 0.2646, 0.3278, 0.2699], ["Mg", 0.7684, 0.1925, 0.2609], ["O", 0.4062, 0.706, 0.0912], ["Mg", 0.3158, 0.5656, 0.1338], ["O", 0.1906, 0.3435, 0.8471], ["Y", 0.9905, 0.6084, 0.0364], ["O", 0.831, 0.9037, 0.1997], ["O", 0.4881, 0.2274, 0.9455], ["O", 0.2563, 0.5449, 0.2969], ["Y", 0.4821, 0.1721, 0.7516], ["Mg", 0.7939, 0.6245, 0.7675], ["O", 0.0563, 0.9898, 0.2399], ["Mg", 0.4141, 0.8439, 0.2056], ["O", 0.6842, 0.6364, 0.0702], ["O", 0.182, 0.6098, 0.0265]]}, "structure_after_r2scan": {"lattice_angstrom": [[11.065, -0.129, 0.058], [-0.129, 11.48, -0.005], [0.058, -0.005, 11.367]], "sites_fractional": [["O", 0.8692, 0.9615, 0.9132], ["O", 0.9316, 0.4866, 0.7418], ["O", 0.4854, 0.7434, 0.6191], ["Y", 0.9689, 0.0309, 0.068], ["O", 0.9195, 0.4288, 0.0844], ["O", 0.5163, 0.3495, 0.6672], ["Y", 0.0177, 0.3205, 0.767], ["Y", 0.7515, 0.8111, 0.0102], ["Mg", 0.2754, 0.7082, 0.3596], ["O", 0.313, 0.3984, 0.0895], ["Mg", 0.0652, 0.5377, 0.3184], ["O", 0.6846, 0.5117, 0.7946], ["O", 0.9955, 0.1339, 0.7125], ["Y", 0.2408, 0.7928, 0.0117], ["Y", 0.1737, 0.0649, 0.707], ["O", 0.4029, 0.1999, 0.1696], ["Mg", 0.013, 0.296, 0.1503], ["Y", 0.5873, 0.3405, 0.4782], ["O", 0.9701, 0.7571, 0.647], ["O", 0.6648, 0.3838, 0.0469], ["Mg", 0.0753, 0.8256, 0.5173], ["Mg", 0.8118, 0.3041, 0.0138], ["Mg", 0.5638, 0.6699, 0.1973], ["Y", 0.7328, 0.4844, 0.2033], ["O", 0.7305, 0.6746, 0.6042], ["O", 0.2003, 0.9363, 0.5623], ["Mg", 0.825, 0.8144, 0.5608], ["O", 0.5702, 0.5312, 0.4929], ["O", 0.6372, 0.0927, 0.2119], ["O", 0.2312, 0.8184, 0.2306], ["Mg", 0.4424, 0.533, 0.3671], ["O", 0.182, 0.9084, 0.8195], ["O", 0.2981, 0.1142, 0.846], ["O", 0.9799, 0.6588, 0.2215], ["Y", 0.0639, 0.5775, 0.6222], ["O", 0.3239, 0.5389, 0.675], ["Mg", 0.492, 0.3547, 0.0897], ["O", 0.522, 0.4901, 0.2156], ["O", 0.4241, 0.9737, 0.6737], ["Mg", 0.6342, 0.5255, 0.9533], ["O", 0.7717, 0.3736, 0.5607], ["O", 0.5424, 0.0033, 0.8749], ["O", 0.466, 0.5507, 0.8991], ["Y", 0.2438, 0.0392, 0.2163], ["Mg", 0.4926, 0.1317, 0.2986], ["Mg", 0.9206, 0.9857, 0.3393], ["Mg", 0.6665, 0.9307, 0.2619], ["O", 0.1292, 0.1742, 0.0913], ["O", 0.683, 0.8877, 0.4334], ["O", 0.3467, 0.9639, 0.0536], ["Y", 0.2784, 0.2432, 0.9787], ["O", 0.0956, 0.372, 0.5865], ["Mg", 0.3603, 0.9584, 0.8647], ["Y", 0.5288, 0.5653, 0.6874], ["O", 0.8526, 0.1285, 0.4045], ["O", 0.0476, 0.8288, 0.0339], ["Y", 0.2724, 0.5333, 0.8646], ["Y", 0.2999, 0.3633, 0.5986], ["O", 0.0652, 0.3598, 0.2996], ["O", 0.374, 0.7858, 0.8569], ["Y", 0.3597, 0.0406, 0.4945], ["Y", 0.7217, 0.3401, 0.7395], ["Mg", 0.831, 0.0789, 0.781], ["Mg", 0.5886, 0.7234, 0.4657], ["O", 0.4137, 0.9784, 0.3118], ["O", 0.9466, 0.5268, 0.4532], ["O", 0.5447, 0.1483, 0.4607], ["O", 0.1867, 0.6976, 0.5089], ["O", 0.1475, 0.6669, 0.7857], ["Y", 0.2942, 0.7773, 0.6748], ["O", 0.7439, 0.3436, 0.331], ["Mg", 0.7647, 0.5503, 0.4876], ["Y", 0.5205, 0.0701, 0.0487], ["O", 0.8741, 0.188, 0.1255], ["O", 0.5867, 0.8521, 0.1328], ["Y", 0.9384, 0.3326, 0.4558], ["O", 0.315, 0.1804, 0.6227], ["O", 0.8808, 0.6927, 0.9035], ["O", 0.3896, 0.3745, 0.4257], ["Y", 0.0038, 0.8239, 0.8263], ["Y", 0.5893, 0.8738, 0.732], ["O", 0.6773, 0.1531, 0.6965], ["O", 0.6383, 0.756, 0.8665], ["Mg", 0.492, 0.7139, 0.9512], ["O", 0.4558, 0.7105, 0.3411], ["Y", 0.7092, 0.061, 0.5259], ["O", 0.7147, 0.6384, 0.3325], ["O", 0.2585, 0.1554, 0.3667], ["O", 0.8475, 0.2524, 0.8586], ["O", 0.7715, 0.9418, 0.6651], ["O", 0.9393, 0.8386, 0.4174], ["Mg", 0.0569, 0.8184, 0.2099], ["Mg", 0.8462, 0.7447, 0.3026], ["Y", 0.2689, 0.3265, 0.2807], ["Mg", 0.7693, 0.191, 0.2625], ["O", 0.4051, 0.701, 0.0992], ["Mg", 0.3137, 0.5592, 0.1382], ["O", 0.1956, 0.3557, 0.8397], ["Y", 0.987, 0.6032, 0.0341], ["O", 0.8344, 0.894, 0.1972], ["O", 0.483, 0.2355, 0.9455], ["O", 0.2512, 0.5441, 0.3022], ["Y", 0.4774, 0.1623, 0.7559], ["Mg", 0.8135, 0.6218, 0.756], ["O", 0.0551, 0.9891, 0.2348], ["Mg", 0.4165, 0.8407, 0.2084], ["O", 0.6966, 0.6334, 0.0783], ["O", 0.1815, 0.6041, 0.0278]]}, "run_times": ["r²SCAN and HSE06 on the channel's crystal in our DFT code (4 atoms): 11 s on 16 vCPUs (Intel Xeon).", "melt, quench and vibrations of the glass with PET-MAD, 6 runs (108 atoms): 1,428 to 1,977 s each on 4 vCPUs (AMD EPYC).", "r²SCAN relaxation of the glass in our DFT code, 6 runs (108 atoms): 84 to 479 s each on 16 vCPUs (AMD EPYC, Intel Xeon).", "levels of the glass in our DFT code, once with HSE06 and twice with dielectric-dependent PBE0, 6 runs (108 atoms): 195 to 563 s each on 16 vCPUs (AMD EPYC, Intel Xeon).", "melt and quench of the insulator on the channel with PET-MAD, 10 runs (294 atoms): 842 to 1,812 s each on 16 vCPUs (AMD EPYC, Intel Xeon).", "r²SCAN relaxation of the stack in our DFT code, 10 runs (384 atoms): 378 to 953 s each on 16 vCPUs (AMD EPYC, Intel Xeon)."]}